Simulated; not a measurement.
{"formula": "NdCrO4", "space_group": "I4_1/amd", "property": "electronic permittivity and Born charges", "method": {"name": "HSE06 perturbation theory, with the ions held, on the structure from r²SCAN+U (U = 1 eV on Cr), in its magnetic order", "program": "our DFT code", "known_error": "In our tests of HSE06 on 15 magnetic insulators, beside four in which it gave no value or didn't finish, the electronic permittivity was typically 6% from the measured one, and no crystal's mean error was much over 10%, except in two compounds of Eu, whose values were 20 and 51% too high, but no tested crystal had 4f in the core."}, "notes": ["The indices and the reflectance, at normal incidence, hold well below the gap and above the vibrations, and the polarisability is by Clausius and Mossotti's relation. A single permittivity is a mean over directions, and the single index and the reflectance follow from the mean electronic permittivity. The principal indices are listed lowest first, and the birefringence is their spread.", "Tensors have x along a and y in the plane of a and b, and a Born tensor is that of the atom at its site's listed position, with a row for each direction of the field.", "The remaining notes are on the crystal's structure and ground state.", "Nd is calculated as trivalent, with its 4f electrons held in the core, so their moment and levels are left out. Its PAW file is pslibrary's, regenerated with an added f projector that was set by agreement with VASP.", "r²SCAN+U can choose the wrong magnetic order, or give one to a crystal that really has none."], "caution": "Some of these results are doubtful; see the notes after them.", "structure": {"origin_choice": 2, "cell": {"a": 7.327, "c": 6.408}, "sites": [["Nd", "4a", 0, 0.75, 0.125], ["Cr", "4b", 0, 0.25, 0.375], ["O", "16h", 0, 0.073, 0.2041]], "relaxed_in": "r²SCAN+U (U = 1 eV on Cr)", "starting_structure": "a measured one from the Crystallography Open Database"}, "values": {"electronic_permittivity": 3.93, "refractive_index": 1.98, "principal_refractive_indices": [1.919, 1.919, 2.104], "birefringence": 0.185, "reflectance_below_the_gap": 0.109, "electronic_polarisability_Å3_per_formula_unit": 10.1, "electronic_permittivity_tensor": [[3.68, 0, 0], [0, 3.68, 0], [0, 0, 4.43]], "born_charges_e": [{"site": "Nd", "mean": 4.55, "tensor": [[4.23, 0, 0], [0, 4.23, 0], [0, 0, 5.2]]}, {"site": "Cr", "mean": 3.95, "tensor": [[3.83, 0, 0], [0, 3.83, 0], [0, 0, 4.2]]}, {"site": "O", "mean": -2.13, "tensor": [[-0.91, 0, 0], [0, -3.12, -1.25], [0, -1.12, -2.35]]}]}, "ground_state": {"method": "r²SCAN+U", "program": "our DFT code", "energy_above_hull_meV_per_atom": 0, "magnetic_order_without_4f_moments": "antiferromagnetic"}, "notes_on_the_results": {"notes": ["Where the gap without exact exchange is narrow or closed, as it is here, HSE06's electronic permittivity can be far off.", "The structure's stability wasn't tested in HSE06. In r²SCAN+U a vibration at Γ is imaginary, at 124i cm⁻¹.", "The remaining notes are on the crystal's structure and ground state.", "In our tests on oxides of tetravalent or pentavalent Cr, so narrow a gap in r²SCAN with a U was typically a quarter of HSE06's. So it may be several times too narrow, though the only one that we could set against measurement was too wide."]}, "run_times": {"this_property": ["Our DFT code, HSE06 single point (12 atoms, 45 k-points, spin-polarised): 7.0 min on 16 vCPUs (Intel Xeon).", "Our DFT code, HSE06 DFPT permittivity and Born charges with their ground state (12 atoms, 45 k-points, spin-polarised): 33 min on 32 vCPUs (Intel Xeon).", "Together these used 19 vCPU-hours."]}}